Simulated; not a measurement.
{"formula": "KLaGa2I6", "space_group": "R3", "property": "Bader charges", "method": {"name": "r²SCAN+rVV10, with Bader's analysis of the density", "program": "our DFT code", "known_error": "In our tests on over 100 crystals, our DFT code's and VASP's mean charges of an element differed by 0.01 e in the median, and by about 0.3 e at most, in perchlorates, where our DFT code's match a calculation with all the electrons."}, "notes": ["A Bader charge is not an oxidation state: in a salt it's usually smaller, and in an alloy it also counts how the atoms share the space.", "Our own script averages the atoms' charges, and gives any maximum of the density on a bond between two like atoms of a non-metal or metalloid to those atoms.", "The values leave out spin–orbit coupling.", "The remaining notes are on the crystal's structure and ground state.", "The gap of a halide in r²SCAN+rVV10 is typically 25 to 35% too narrow, by our tests."], "structure": {"cell": {"a": 8.198, "c": 22.223}, "sites": [["K", "3a", 0, 0, 0], ["La", "3a", 0, 0, 0.4893], ["Ga", "3a", 0, 0, 0.3016], ["Ga", "3a", 0, 0, 0.8103], ["I", "9b", 0.0107, 0.3343, 0.563], ["I", "9b", 0.0127, 0.626, 0.0651]], "relaxed_in": "r²SCAN+rVV10", "starting_structure": "a calculated one from the Alexandria database"}, "values": {"mean_charges_e": {"K": 0.84, "La": 1.88, "Ga": 0.56, "I": -0.64}, "mean_basin_volumes_Å3": {"K": 23.1, "La": 23.4, "Ga": 24.4, "I": 54.1}}, "ground_state": {"method": "r²SCAN+rVV10", "program": "our DFT code", "energy_above_hull_meV_per_atom": 117, "magnetic_order": "none"}, "notes_on_the_results": {"notes": ["The basins leave out 3% of the cell, where the density is under 0.001 electrons per bohr³."]}, "run_times": {"this_property": ["Our DFT code, r²SCAN+rVV10 single point with Bader charges (10 atoms, 98 k-points): 83 s on 4 vCPUs (Intel Xeon)."]}}